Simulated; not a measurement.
{"formula": "AgTe2", "space_group": "P6_3/mmc", "property": "electric field gradients and quadrupole couplings", "method": {"name": "r²SCAN+rVV10", "program": "dft", "known_error": "In our tests on 74 crystals, 83 quadrupole couplings of various elements lay typically 10% from the measured ones, and within 25% four times in five, though small ones can be far off."}, "notes": ["The gradients are for atoms at rest. Vzz is the tensor's principal value of largest size.", "Spin–orbit coupling is left out, which can move the gradients at and beside Te. In our tests it moved some heavy elements' by next to nothing, and Bi's in Bi₂Se₃ by over half."], "caution": "Some of these results are doubtful; see the notes after them.", "values": {"sites": {"Ag": {"Vzz_1e21_V_per_m2": -0.32, "asymmetry": 0.0, "Vzz_axis": "along c"}, "Te": {"Vzz_1e21_V_per_m2": 47.7, "asymmetry": 0.0}}}, "structure": {"cell": {"a": 4.343, "c": 11.246}, "sites": [["Ag", "2a", 0, 0, 0], ["Te", "4f", "1/3", "2/3", 0.1291]], "relaxed_in": "r²SCAN+rVV10", "starting_structure": "a calculated one from the Alexandria database"}, "ground_state": {"method": "r²SCAN+rVV10", "program": "dft", "energy_above_hull_meV_per_atom": 54, "magnetic_order": "none"}, "notes_on_the_results": {"notes": ["By Löwdin's projections, Ag's d orbitals hold 9.81 electrons, and dxy + dx²−y² − (dxz + dyz)/2 − dz² is −0.02, with z along the axis of Vzz. These counts move charge from anions to cations, so they compare only between sites with like neighbours, and to about 0.03 electron. A positive imbalance makes Vzz more positive, but uneven p orbitals, which aren't counted, often outweigh it.", "At Te, a coarser mesh of k-points may change the gradient by up to a quarter, or by 0.04 × 10²¹ V/m² where it is small.", "The remaining notes are on the crystal's structure and ground state.", "Another structure of this formula, one built by analogy with a form of CuTe₂, in space group Pa-3, lies 45 meV per atom below the crystal."]}, "run_times": {"this_property": ["r²SCAN+rVV10 single point with electric field gradients (6 atoms, 2,888 k-points): 5 s on 16 vCPUs (AMD EPYC).", "r²SCAN+rVV10 single point with electric field gradients (6 atoms, 1,350 k-points): 29 s on 4 vCPUs (Intel Xeon).", "r²SCAN+rVV10 single point (6 atoms, 720 k-points): 35 s on 4 vCPUs (Intel Xeon).", "Together these used 5.6 vCPU-minutes."]}}